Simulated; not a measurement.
{"step": "Ru(Me-amd)2(CO)2* → Ru(CH3NC(CH3)NCH2)(Me-amd)(CO)2* + H*", "covered_by": "O*, 8 in the cell, or 5.0 a nm²", "abbreviations": {"Me-amd": "N,N'-dimethylacetamidinate, C4H9N2"}, "face": "Ru(0001)", "about": "Part of a network of reactions for the thermal atomic layer deposition of Ru on itself. The slab was cut from the crystal at rev-vdW-DF2's lattice (a = 2.711, c = 4.276 Å), and is 6.4 Å thick, with its lowest 50% of atoms held. In rev-vdW-DF2's tests of this slab with Cl, CO and an adatom, a finer k-mesh than the energies' moved an energy of adsorption by up to 0.01 eV (0.5%), a wider cell (where the site was the same) by 0.01 eV (0.6%), and more held layers by 0.07 eV (3.3%), where the percentages are of those energies' mean size.", "method": "Plane-wave PAW DFT in our DFT code. rev-vdW-DF2 made the structures and vibrations, from starts that learned potentials proposed, and r²SCAN+rVV10, optB88-vdW and RPBE are single points on those structures. optB88-vdW is close kin to rev-vdW-DF2, so their agreement shows little. RPBE has no dispersion, so it binds large fragments too weakly, to the slab and to each other. A star marks what is adsorbed. Energies are electronic, with no zero-point energy unless they say so. PET-MAD ran with D3 dispersion. The slab is Ru100, with its lowest 50 atoms held, in a cell of 1.59 nm² by 27.5 Å, with a dipole correction. Its k-mesh is 2×2 shifted for structures and 3×3 shifted for energies, which are extrapolated from a Gaussian smearing of 0.2 eV. Each energy had a search for lower electronic states. rev-vdW-DF2's also tested for a magnet, and the other methods have spin only where it found one. In a bond or a structure the slab's atoms are marked (s) and the layer's (l), and z is from the slab's highest atom under the layer alone. Atoms count as bonded within 1.22 times the sum of their covalent radii plus 0.1 Å, and hollows of different stacking aren't told apart. Wavenumbers are with the slab held still, so by the reduced mass the stretch of a bond to one of its atoms is too low, by up to about half where that atom is much the lighter. The layer is held still too, so the stretch of a heavy atom's bond to one of its light atoms can be several times too low. The layer's copies are spectators, and whatever the equation names is added to them. Every structure has that same count, which stay whole on the slab but are arranged anew, and its energy is taken against the layer alone, as its own search arranged it, which needn't be the lowest way. What is added can squeeze the spectators into the rest of a small cell, which can cost more than on a wide face at this coverage. Only a metal atom that is added, bare or in a complex, may bond to spectators, and not if one of its ligands is their like. Any other bond to one counts as another species, and so as another step. Whether such a layer would form, or last at a process's temperature, isn't tested here. Each reactant and product is at its lowest found, in a cell of its own with the whole layer. But Ru(Me-amd)2(CO)2* was sought by landing the free molecule, so a lower form may lie behind a barrier. A path may pass through such a form, and the values still count from the given one.", "the_layer_alone_in_rev-vdW-DF2": {"copies_by_their_bonds": {"O to 3 Ru": 8}}, "search": "The learned potential PET-MAD began 18 scans and 40 guesses with the bonds half made, tried tops in 64 further arrangements of the spectators, and refined the lowest. A further search put DFT's top on the clean face among the spectators. Another search began from a low pose of Ru(Me-amd)2(CO)2* that DFT had relaxed. DFT tried only the lowest few paths, and a lower one may exist. Moves between sites, of the spectators too, are taken to be faster than the step.", "known_errors": ["Against 15 barriers of small molecules on Ru, Rh, Ir and NiAl, derived from measurements (three are those of functionals that match molecular beams, one of them RPBE), the mean absolute error was 0.41 eV (46% of the mean size) in rev-vdW-DF2, 0.50 (55%) in r²SCAN+rVV10, 0.35 (39%) in optB88-vdW and 0.16 (18%) in RPBE. On average rev-vdW-DF2 put the 7 from the gas 0.56 eV (77%) too low, the 5 splittings on the surface 0.29 eV (31%) too low and the 3 recombinations 0.28 eV (22%) too high. In rev-vdW-DF2, 29 differences between them of over 0.2 eV (0.87 on average) were 58% off, and 86% had the right sign. So rev-vdW-DF2 missed our pass mark (0.2 eV and 25%, with differences under 50% off and 85% right in sign). RPBE met it. Trends between faces are barely tested. No measured case had a halogen, a precursor or a large ligand, or was on Mo or a silicide.", "In all 26 whole reactions that were checked against tabulated enthalpies (of metal halides, carbonyls and RuO₄), all four methods put the way from the gaseous precursor to the film too far uphill, by a mean 1.6 to 1.9 eV a molecule (47% to 57% of the mean size). Their spread doesn't show this error, and how it's shared among the steps is unknown.", "That check is of clean faces. Among spectators only two values were checked, water's binding among O on Ru and CO's barrier to burning among O on Rh (with 0.44 of a layer, against the measured 0.5), and the mean absolute error was 0.18 eV (20% of the mean size) in rev-vdW-DF2, 0.33 (37%) in r²SCAN+rVV10, 0.18 (21%) in optB88-vdW and 0.27 (30%) in RPBE. These are too few for a pass.", "A lower arrangement may exist. A fragment that is no step's reactant has seldom had such a start.", "Of 161 random states and tops on covered faces, a search twice as long from another seed found one lower by over 0.1 eV for 29 (18%), by 1.12 eV at most, and only a higher one for 25. It found one for 1 of the 2 that had none.", "In 14 random cases with no spin in the narrower cells, VASP's r²SCAN+rVV10 gave the saddles' heights over their two ends within 0.008 eV of this program's on average (1.0% of their mean size), and 0.04 eV at worst."], "outcome": "The top is a saddle that was converged on DFT's forces, with a negative curvature along its mode. DFT relaxations from its two sides gave the structures before and after it. Those could stop at 0.05 eV/Å, so either may be a shelf and no true minimum.", "top_above_the_reactants_eV": {"covered": {"rev-vdW-DF2": 0.46, "r²SCAN+rVV10": 0.49, "optB88-vdW": 0.55, "RPBE": 0.59, "range": "0.13 eV, 25% of their mean size (0.09 eV without RPBE)"}, "clean": {"rev-vdW-DF2": 0.41, "r²SCAN+rVV10": 0.45, "optB88-vdW": 0.49, "RPBE": 0.46}}, "top_above_the_free_molecule_eV": {"covered": {"rev-vdW-DF2": -3.37, "r²SCAN+rVV10": -4.06, "optB88-vdW": -3.2, "RPBE": 0.94, "range": "5.00 eV, 173% of their mean size (0.86 eV without RPBE)", "signs": "differ, but only by RPBE's"}, "clean": {"rev-vdW-DF2": -4.31, "r²SCAN+rVV10": -5.08, "optB88-vdW": -4.12, "RPBE": -0.32}}, "rise_of_the_top_from_the_clean_face_eV": {"rev-vdW-DF2": 0.94, "r²SCAN+rVV10": 1.01, "optB88-vdW": 0.92, "RPBE": 1.26, "range": "0.34 eV, 33% of their mean size (0.09 eV without RPBE)", "signs": "agree"}, "entrance": "PET-MAD pressed the molecule through the layer onto the slab and lifted it off in several ways, and DFT relaxed only the highest point of the lowest one or two, with the height of its centre held and springs that keep its bonds from stretching far, which can raise it. A point whose layer then moved by over 0.8 Å is passed over, so the easiest way in may be lower. It lay 1.9 Å from the slab, and at -0.83 eV against the free molecule in rev-vdW-DF2. So no clear barrier over the gas was seen, but the potential may hide one further in. In rev-vdW-DF2 it takes 1.1 eV/Å to hold it there, so it's on a steep slope, and the top lies elsewhere.", "rates": {"about": "By transition-state theory, at kT/h over the highest in free energy of the top and the two sides, with no tunnelling, diffusion or count of equivalent paths. Where two fragments meet, a constant is per site, and is to be multiplied by both coverages. The adsorbate's atoms vibrate harmonically on a rigid slab, with imaginary modes and those under 50 cm⁻¹ raised to that, which understates the entropy of what is loosely bound. They leave out the layer's own vibrations and the entropy of its arrangements. The products apart have no energy here, so no rise to them is counted.", "°C": [200, 300, 400], "forward": {"rev-vdW-DF2_zero_point_change_to_the_top_eV": -0.12, "rev-vdW-DF2_prefactor_over_the_top_at_300_°C_per_s": "4.8e+12", "log10_rate_constant_per_s": {"rev-vdW-DF2": [9.0, 9.7, 10.2], "r²SCAN+rVV10": [8.7, 9.4, 10.0], "optB88-vdW": [8.0, 8.9, 9.5], "RPBE": [7.6, 8.6, 9.2], "range": [1.4, 1.1, 1.0], "range_without_RPBE": [1.0, 0.8, 0.7]}}, "from_the_gas": {"about": "Of an ideal gas that is trapped at every collision, and then either leaves or takes this step, on 15 sites a nm². It assumes a free way to where the path begins, which may be a ready hole in the layer, so the real chance may be orders of magnitude lower.", "collisions_per_site_and_s_at_10_Pa": [4500.0, 4100.0, 3700.0], "log10_chance_per_collision_if_the_way_in_is_free": {"rev-vdW-DF2": [0.0, 0.0, 0.0], "r²SCAN+rVV10": [0.0, 0.0, 0.0], "optB88-vdW": [0.0, 0.0, 0.0], "RPBE": [-21.7, -20.1, -18.9], "range": [21.7, 20.1, 18.9], "range_without_RPBE": [0.0, 0.0, 0.0]}}}, "in_rev-vdW-DF2": {"apart": {"Ru(Me-amd)2(CO)2*": "Ru to 2 Ru; N to 1 Ru (×3); N to 2 Ru; C to 1 Ru"}, "along_the_path": {"before": {"eV_against_the_top_on_the_structures_mesh": -0.43, "parting_C17–H18_Å": 1.13, "bonded": "Ru to 2 Ru; N to 1 Ru (×3); H to 1 Ru; N to 2 Ru; C to 1 Ru"}, "top": {"eV_against_the_top_on_the_structures_mesh": 0.0, "parting_C17–H18_Å": 1.5, "bonded": "Ru to 2 Ru; N to 1 Ru (×3); C to 1 Ru (×2); H to 1 Ru; N to 2 Ru"}, "after": {"eV_against_the_top_on_the_structures_mesh": -0.63, "parting_C17–H18_Å": 2.46, "bonded": "Ru to 2 Ru; N to 1 Ru (×3); C to 1 Ru (×2); H to 3 Ru; N to 2 Ru"}}, "at_the_top": {"bonds_to_the_slab_Å": {"Ru1–Ru(s)": [2.78, 2.81], "N6–Ru(s)": [2.16], "N12–Ru(s)": [2.17], "C17–Ru(s)": [2.24], "H18–Ru(s)": [1.66], "N21–Ru(s)": [2.12, 2.17], "N27–Ru(s)": [2.19], "C34–Ru(s)": [2.06]}, "own_bonds_Å": {"C2–N6": 1.47, "N6–C7": 1.32, "C7–C8": 1.51, "Ru1–N12": 2.18, "C7–N12": 1.4, "N12–C13": 1.49, "C17–N21": 1.46, "Ru1–C22": 2.15, "N21–C22": 1.42, "C22–C23": 1.5, "Ru1–N27": 2.17, "C22–N27": 1.38, "N27–C28": 1.47, "Ru1–C32": 1.86, "C32–O33": 1.17, "Ru1–C34": 2.02, "C34–O35": 1.19}, "bader_charge_e": -0.69, "bader_charges_e": {"Ru1": 0.72, "C2": 0.3, "N6": -1.08, "C7": 0.93, "C8": 0.02, "N12": -1.01, "C13": 0.3, "C17": 0.18, "N21": -0.98, "C22": 0.67, "C23": 0.03, "N27": -1.0, "C28": 0.3, "C32": 0.86, "O33": -1.13, "C34": 0.72, "O35": -1.11}, "work_function_eV": {"the_layer_alone": 5.69, "with_it": 4.53}, "wavenumbers_cm-1": "904i 42 64 68 86 90 103 108 127 136 147 149 176 189 210 214 217 231 240 244 251 268 279 301 316 322 344 368 384 391 409 417 430 440 458 481 489 496 519 529 538 539 553 560 600 644 780 789 841 927 940 990 999 1002 1009 1065 1073 1081 1082 1088 1094 1110 1115 1161 1200 1219 1259 1314 1344 1355 1373 1382 1397 1399 1402 1416 1421 1423 1429 1429 1441 1445 1453 1462 1487 1714 1919 1927 2875 2920 2933 2935 2938 2959 2962 2984 3000 3006 3013 3014 3019 3032 3076 3088 3113", "to_the_nearest_spectators_Å": ["H30–O(l) 2.09", "H16–O(l) 2.39", "H5–O(l) 2.50"], "structure_Å": "Ru1 0.00 0.00 2.34; C2 -3.54 2.76 2.87; H3 -4.43 2.45 2.32; H4 -3.55 2.27 3.85; H5 -3.60 3.85 3.02; N6 -2.33 2.42 2.09; C7 -1.18 2.53 2.73; C8 -1.17 3.11 4.12; H9 -0.17 3.18 4.55; H10 -1.59 4.13 4.08; H11 -1.79 2.52 4.81; N12 0.02 2.17 2.11; C13 1.24 2.72 2.75; H14 2.12 2.37 2.17; H15 1.39 2.35 3.77; H16 1.24 3.82 2.73; C17 -3.49 -0.54 2.05; H18 -4.40 0.48 1.41; H19 -3.28 0.24 2.80; H20 -4.20 -1.28 2.45; N21 -2.24 -1.16 1.61; C22 -1.36 -1.64 2.61; C23 -1.98 -2.11 3.89; H24 -2.52 -3.05 3.69; H25 -1.23 -2.29 4.67; H26 -2.70 -1.38 4.28; N27 -0.18 -2.15 2.11; C28 0.60 -3.01 3.02; H29 0.61 -2.61 4.04; H30 1.63 -3.07 2.67; H31 0.17 -4.03 3.01; C32 0.24 0.10 4.18; O33 0.40 0.15 5.33; C34 1.97 -0.27 1.99; O35 2.91 -0.49 2.68; Ru(s) -1.33 -0.17 -0.10; Ru(s) 1.52 -0.13 -0.01; Ru(s) -2.60 2.23 -0.04; Ru(s) 0.08 2.20 -0.06; Ru(s) -4.00 -0.13 -0.09; Ru(s) -2.60 -2.41 -0.06; Ru(s) 0.07 -2.45 -0.04; O(l) 2.73 -3.99 1.15; O(l) 0.16 5.28 1.17; O(l) -2.68 5.31 1.21"}}, "notes": ["In RPBE the reactant lies above the free molecule at this structure, so barriers and rates from that state mean little there."], "run_times": ["a search for a fragment's layers with the learned potential PET-MAD (137 atoms): 3,325 s on 16 vCPUs (AMD EPYC).", "anneals by molecular dynamics, and relaxations with a learned potential, and not DFT (108 atoms): 91 s on one shared H100.", "relaxations with a learned potential, and not DFT (108 atoms): 1 s on one shared H100.", "rev-vdW-DF2 relaxation of a slab in our DFT code, 4 runs (108 atoms): 76 to 169 s each on 16 vCPUs (AMD EPYC).", "rev-vdW-DF2 single point on a slab in our DFT code, with a search for lower electronic states, 3 runs (108 atoms): 48 to 780 s each on 16 vCPUs (AMD EPYC).", "a search for a fragment's poses with the learned potential PET-MAD (135 atoms): 962 s on 16 vCPUs (AMD EPYC).", "a search for a step's saddles with the learned potential PET-MAD, 4 runs (135 to 143 atoms): 426 to 2,420 s each on 16 vCPUs (AMD EPYC, Intel Xeon).", "a search for a fragment's poses among spectators with the learned potential PET-MAD (143 atoms): 2,121 s on 16 vCPUs (AMD EPYC).", "rev-vdW-DF2 search for a saddle and its ends in our DFT code, with the learned potential PET-MAD choosing the steps, 3 runs (143 atoms): 2,695 to 3,224 s each on 16 vCPUs (AMD EPYC, Intel Xeon).", "r²SCAN+rVV10 single point on a slab in our DFT code, with a search for lower electronic states, 2 runs (108 to 143 atoms): 284 to 691 s each on 16 vCPUs (AMD EPYC, Intel Xeon).", "optB88-vdW single point on a slab in our DFT code, with a search for lower electronic states, 2 runs (108 to 143 atoms): 93 to 237 s each on 16 vCPUs (AMD EPYC, Intel Xeon).", "RPBE single point on a slab in our DFT code, with a search for lower electronic states, 2 runs (108 to 143 atoms): 75 to 163 s each on 16 vCPUs (AMD EPYC, Intel Xeon).", "a run of our DFT code that needed more memory (143 atoms): 797 s on 16 vCPUs (Intel Xeon).", "rev-vdW-DF2 single point on a slab in our DFT code, with a search for lower electronic states (143 atoms): 419 s on 32 vCPUs (AMD EPYC).", "rev-vdW-DF2 force constants of an adsorbate by finite differences in our DFT code, 6 runs (143 atoms): 1,425 to 4,161 s each on 16 vCPUs (AMD EPYC, Intel Xeon)."]}